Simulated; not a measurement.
{"formula": "WMoS4", "space_group": "P-3m1", "property": "large polarons", "method": {"name": "r²SCAN+rVV10, by Fröhlich's model and Feynman's solution of it, from the band masses, the Born charges and the vibrations at Γ, with the response to a field in r²SCAN", "program": "dft", "known_error": "In our tests on six simple semiconductors and halides, the electrons' coupling lay within 20% of the value that follows from measurements in five (listed by Devreese, arXiv:cond-mat/0004497) and was half of it in CuCl (whose measured phonon we took from memory), and holes, edges of d or f bands and compounds of Pb, Bi or Po weren't tested."}, "notes": ["Spin–orbit coupling is left out. Where an edge is made of the levels of W, other than s levels, it can change that carrier's mass severalfold, and the other values change with the mass.", "Masses are in electron masses, at the polar phonons' energy from each band edge, and α is the Fröhlich coupling. The model leaves out short-range forces, which can trap a carrier whatever its α."], "caution": "Some of these results are doubtful; see the notes after them.", "structure": {"cell": {"a": 3.172, "c": 24.925}, "sites": [["W", "2d", "1/3", "2/3", 0.1253], ["Mo", "2d", "1/3", "2/3", 0.6247], ["S", "2d", "1/3", "2/3", 0.3128], ["S", "2d", "1/3", "2/3", 0.4377], ["S", "2d", "1/3", "2/3", 0.8121], ["S", "2d", "1/3", "2/3", 0.9374]], "relaxed_in": "r²SCAN+rVV10", "starting_structure": "a calculated one from the Alexandria database"}, "values": {"electron_frohlich_coupling": null, "electron_polaron_binding_meV": null, "electron_polaron_mass_m_e": null, "hole_frohlich_coupling": 0.007, "hole_polaron_binding_meV": 0.34, "hole_polaron_mass_m_e": 0.89, "mean_longitudinal_polar_phonon_meV": 48}, "ground_state": {"method": "r²SCAN+rVV10", "program": "dft", "energy_above_hull_meV_per_atom": 0, "magnetic_order": "none"}, "notes_on_the_results": {"notes": ["ε∞ is 11.18 and ε₀ is 11.2, and 1/ε∞ − 1/ε₀, as a mean over directions, is 0.000447. The longitudinal polar modes that screen most lie between 44 and 58 meV.", "Electrons, at K: by our interpolation, one of their bands is flat, or curves the other way, in some direction, so no mass is given, and the model isn't applied.", "Holes, at Γ: the conductivity mass is 0.88, and α uses ⟨√m⟩² = 0.85. Summed over the polar modes, α is 0.01, and with a mean phonon of 48 meV the length √(ħ/2mω) is 9.7 Å. The polaron is bound by 0.34 meV, and its mass is 0.89.", "Each band within 0.12 eV of an edge is calculated out to 0.4 Å⁻¹ from it, and interpolated smoothly between the calculated directions. The conductivity mass is from the carriers' mean squared speed in those bands, by Boltzmann's weights. Their kT is set to two fifths of the phonons' energy, so that a parabolic band's current would be carried at that energy.", "For the coupling and the range of masses, a band is taken as a parabola in each direction, which understates α and the polaron's mass where it flattens further out. Where it doesn't reach the phonons' energy, the parabola is fitted where it comes nearest to that, and is rough. In the coupling, a split-off band counts by its Boltzmann factor at 300 K, or is left out if it's over 0.04 eV away and flat in some direction. A polaron's mass is the conductivity mass times the factor that Feynman's whole solution gives for the ellipsoid that best fits its band.", "The lowest vibration at Γ, at 19 cm⁻¹, is too near zero to tell whether the crystal would distort.", "With so narrow a calculated gap, ε∞ and a light band's mass can be far off, and the polarons' values with them.", "The remaining notes are on the crystal's structure and ground state.", "The crystal's relaxation moved far from the starting structure.", "At its size, the gap in r²SCAN+rVV10 is typically 20 to 40% too narrow, by our tests, and can be under half the real one."]}, "run_times": {"this_property": ["r²SCAN+rVV10 finite-difference Γ-point phonons with their ground state (12 atoms, 144 k-points): 57 s on 16 vCPUs (AMD EPYC).", "r²SCAN DFPT permittivity and Born charges with their ground state (12 atoms, 144 k-points, further k-points of its own for the field's response): 18 s on 16 vCPUs (AMD EPYC).", "r²SCAN+rVV10 single point with band energies, 2 runs (12 atoms, 144 k-points): 8 s (bands at 70 k-points) and 8 s (bands at 56 k-points) on 16 vCPUs (AMD EPYC).", "r²SCAN+rVV10 single point with band energies, 3 runs (12 atoms, 144 k-points): from 11 s (bands at 11 k-points) to 11 s (bands at 10 k-points) on 4 vCPUs (AMD EPYC), summing to 33 s.", "Together these used 26 vCPU-minutes."]}}